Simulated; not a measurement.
{"formula": "Sc4W2Al3C3", "space_group": "C2/c", "property": "relaxed structure and formation energy", "method": {"name": "r²SCAN", "program": "dft", "known_error": "On alloys and other crystals with few anions or none in our tests, it missed measured formation enthalpies by 0.05 eV per atom and volumes by 1.5% on average. Its competing phases and elements may have used any of our builds. Put on one zero, their energies agreed within 0.13 meV per atom in nine of ten, but about one magnetic run in fifty ended in another state."}, "notes": ["A learned potential took the relaxation's first steps, and DFT finished it. No distortion of lower symmetry was looked for, except any that an order of spins or orbitals brings, so the crystal may be unstable against one.", "The values with spin–orbit coupling rest on a further run, with no atom moved. All the others leave it out.", "The hull is built from a list of measured and predicted phases of these elements, in the same method. Most of those were relaxed by a learned potential and then loosely by DFT, which in a few left the potential's cell as it was.", "In our tests the cohesive energies of 22 transition metals missed by 0.4 eV per atom on average, and a compound carries its elements' errors in proportion.", "The states at the Fermi level are averaged over about 0.1 eV.", "A label such as Sc1 counts that element's sites, in the structure's order.", "The formation energy is relative to hcp Sc (ferromagnetic in r²SCAN, unlike the real metal; the moments lower that metal by about 40 meV per Sc atom), bcc W, fcc Al and graphite.", "Our list of phases has no other structure of this formula, so none was compared."], "structure": {"cell": {"a": 9.615, "b": 5.597, "c": 14.164, "beta": 103.53}, "sites": [["Sc", "8f", 0.1144, 0.0728, 0.0926], ["Sc", "8f", 0.2134, 0.0898, 0.4072], ["W", "8f", 0.0623, 0.4123, 0.9252], ["Al", "4e", 0, 0.8592, 0.25], ["Al", "8f", 0.1389, 0.4448, 0.2481], ["C", "4c", 0.25, 0.25, 0], ["C", "8f", 0.0789, 0.2633, 0.4999]], "relaxed_in": "r²SCAN", "before_relaxation": {"source": "a calculated one from the Open Quantum Materials Database", "space_group": "C2/c", "cell": {"a": 9.634, "b": 5.605, "c": 14.217, "beta": 103.48}, "sites": [["Sc", "8f", 0.1145, 0.0731, 0.0925], ["Sc", "8f", 0.2137, 0.0892, 0.4073], ["W", "8f", 0.0622, 0.4124, 0.9249], ["Al", "4e", 0, 0.8598, 0.25], ["Al", "8f", 0.1401, 0.4415, 0.2479], ["C", "4c", 0.25, 0.25, 0], ["C", "8f", 0.0791, 0.2623, 0.5]]}}, "values": {"formation_energy_eV_per_atom": -0.539, "energy_above_hull_meV_per_atom": 0, "cohesive_energy_eV_per_atom": 6.01, "band_gap_eV": 0.0, "states_at_fermi_level_per_eV_per_atom": 0.4, "unenhanced_sommerfeld_coefficient_mJ_per_K2_per_mol_of_atoms": 0.94, "density_g_per_cm3": 5.96, "volume_Å3_per_atom": 15.44, "magnetic_order": "none", "formation_energy_with_spin_orbit_eV_per_atom": -0.531, "band_gap_with_spin_orbit_eV": 0.0, "states_at_fermi_level_with_spin_orbit_per_eV_per_atom": 0.4, "dimensions_of_bonding": 3, "is_polar": false, "nearest_neighbours_Å": {"W–C": 2.08, "Sc–C": 2.27, "Al–Al": 2.68}, "neighbours": {"Sc1 and Sc2": "3 C at 2.27 to 2.29 Å, 3 Al at 2.95 to 3.00 Å, 4 W at 2.98 to 3.32 Å and 5 Sc at 3.11 to 3.33 Å", "W": "3 C (2 at 2.08 and 1 at 2.09 Å), 1 W at 2.84 Å, 3 Al (1 at 2.85, 1 at 2.86 and 1 at 2.89 Å) and 8 Sc at 2.98 to 3.32 Å", "Al1 and Al2": "2 Al at 2.68 Å, 2 W at 2.85 to 2.89 Å and 4 Sc at 2.95 to 3.00 Å", "C1": "2 W at 2.08 Å and 4 Sc (2 at 2.28 and 2 at 2.29 Å) [CW₂Sc₄ octahedron, angles 86 to 94°]", "C2": "2 W at 2.08 and 2.09 Å and 4 Sc at 2.27 Å [CW₂Sc₄ octahedron, angles 86 to 99°]"}, "lowest_mixture_of_other_formulas": [{"formula": "Sc2W2C3", "space_group": "C2/m", "share_of_atoms": 0.53, "formation_energy_eV_per_atom": -0.507, "structure_is_from": "OQMD"}, {"formula": "ScAl2", "space_group": "Fd-3m", "share_of_atoms": 0.341, "formation_energy_eV_per_atom": -0.53, "structure_is_from": "the Materials Project"}, {"formula": "Sc3AlC", "space_group": "Pm-3m", "share_of_atoms": 0.114, "formation_energy_eV_per_atom": -0.695, "structure_is_from": "the Materials Project"}, {"formula": "W", "share_of_atoms": 0.015}], "energy_above_that_mixture_meV_per_atom": -11}, "notes_on_the_results": {"notes": ["Through its 3 C, each Sc shares edges with 2 Sc and 1 W, and corners with 5 Sc (Sc–C–Sc 88 to 180°) and 4 W. Through its 3 C, W shares edges with 2 Sc and 1 W, and corners with 8 Sc and 1 W (W–C–W 180°). That count leaves out Al.", "No lower state came from starting with parallel or opposed spins."]}, "run_times": {"relaxation_and_ground_state": ["The learned potential PET-MAD, first guess at the structure, which DFT may not use (24 atoms): 13 s on 4 vCPUs (AMD EPYC).", "r²SCAN single point, 13 runs: from 7 s (24 atoms, 90 k-points, light settings) to 50 s (24 atoms, 243 k-points) on 16 vCPUs, summing to 5.2 min.", "r²SCAN relaxation (24 atoms, 120 k-points, 6 steps): 30 s on 16 vCPUs (Intel Xeon).", "r²SCAN single point with band energies (24 atoms, 144 k-points, bands at 164 k-points): 28 s on 16 vCPUs (AMD EPYC).", "r²SCAN single point with density of states (24 atoms, 54 k-points, 432-point k-mesh for the density of states): 14 s on 16 vCPUs (AMD EPYC).", "r²SCAN+SOC single point with density of states (24 atoms, 54 k-points, 432-point k-mesh for the density of states): 51 s on 16 vCPUs (AMD EPYC).", "Together these used 1.9 vCPU-hours."]}}